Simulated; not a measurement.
{"formula": "SrLaAgS3", "space_group": "Pnma", "property": "Bader charges", "method": {"name": "r²SCAN+rVV10, with Bader's analysis of the density", "program": "our DFT code", "known_error": "In our tests on over 100 crystals, our DFT code's and VASP's mean charges of an element differed by 0.01 e in the median, and by about 0.3 e at most, in perchlorates, where our DFT code's match a calculation with all the electrons."}, "notes": ["Sites are numbered by element in the order of the structure's list, and are given only where an element's atoms differ by 0.05 e or more.", "A Bader charge is not an oxidation state: in a salt it's usually smaller, and in an alloy it also counts how the atoms share the space.", "Our own script averages the atoms' charges, and gives any maximum of the density on a bond between two like atoms of a non-metal or metalloid to those atoms.", "The remaining notes are on the crystal's structure and ground state.", "r²SCAN+rVV10 puts Cu's and Ag's filled d levels too high, so such a compound's gap is typically 0.6 to 1.1 eV too narrow, and can close."], "structure": {"cell": {"a": 10.84, "b": 4.144, "c": 13.128}, "sites": [["Ag", "4c", 0.2321, 0.25, 0.2268], ["Sr", "4c", 0.2919, 0.25, 0.5001], ["La", "4c", 0.0165, 0.25, 0.7303], ["S", "4c", 0.0418, 0.25, 0.1175], ["S", "4c", 0.2571, 0.25, 0.8388], ["S", "4c", 0.4009, 0.25, 0.0964]], "relaxed_in": "r²SCAN+rVV10", "starting_structure": "a calculated one from the Open Quantum Materials Database"}, "values": {"mean_charges_e": {"Ag": 0.21, "Sr": 1.56, "La": 1.89, "S": -1.22}, "charges_of_unlike_sites_e": {"S1": -1.27, "S2": -1.18, "S3": -1.21}, "mean_basin_volumes_Å3": {"Ag": 19.5, "Sr": 19.2, "La": 20.7, "S": 29.3}}, "ground_state": {"method": "r²SCAN+rVV10", "program": "our DFT code", "energy_above_hull_meV_per_atom": 37, "magnetic_order": "none"}, "run_times": {"this_property": ["Our DFT code, r²SCAN+rVV10 single point with Bader charges (24 atoms, 72 k-points): 20 s on 16 vCPUs (Intel Xeon)."]}}